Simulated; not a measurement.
{"material": "amorphous As₁₃Se₈₇", "nominal_atomic_percent": {"As": 13.0, "Se": 87.0}, "how_its_cells_were_made": "A learned potential (a NEP) cooled 6 melts of about 100 atoms (starting temperature 1200 K) at 0.7 K/ps, under 0.3 GPa, and another, PET-MAD, annealed them. VASP, in r²SCAN+rVV10 without spin, then relaxed each glass's atoms and volume at 0 K. The melts were cooled under a load, which was chosen to bring six trial glasses near their measured densities. So fast a quench leaves more disorder than a real glass has, and the composition may really crystallise or unmix.", "cell": "Number 5 of 6. One cell's values scatter about the glass's.", "atoms_in_the_cell": {"As": 14, "Se": 89}, "structure": {"method": "A learned potential's quench, last relaxed in r²SCAN+rVV10 by our DFT code.", "cubic_cell_side_angstrom": 14.696, "positions_angstrom": {"As": [[1.4, 7.9, 7.74], [0.41, 0.6, 12.96], [3.74, 4.37, 8.93], [8.96, 9.65, 7.34], [6.42, 6.54, 5.55], [13.26, 9.19, 5.16], [11.31, 11.33, 2.01], [4.05, 13.86, 13.25], [1.42, 13.72, 4.95], [8.01, 4.13, 7.28], [11.21, 1.0, 7.6], [14.22, 10.86, 13.74], [9.27, 8.83, 0.37], [11.25, 6.16, 7.59]], "Se": [[3.83, 1.22, 1.33], [6.24, 3.6, 1.69], [10.3, 1.9, 1.88], [13.07, 11.57, 5.63], [0.3, 1.81, 0.38], [5.72, 8.53, 2.11], [4.2, 10.18, 1.43], [8.27, 9.64, 9.68], [14.37, 3.26, 3.54], [13.11, 1.73, 12.29], [5.84, 14.3, 3.31], [9.0, 0.44, 8.49], [14.6, 10.88, 8.8], [14.1, 0.24, 5.41], [1.01, 9.28, 2.1], [7.55, 1.17, 6.78], [11.84, 2.99, 8.88], [5.74, 12.1, 4.18], [7.72, 6.57, 7.56], [10.8, 12.13, 5.29], [8.32, 4.57, 1.19], [7.92, 12.17, 0.61], [2.25, 5.46, 12.66], [11.76, 13.05, 11.64], [10.95, 8.64, 4.76], [13.5, 8.81, 2.77], [5.87, 12.56, 8.54], [6.8, 3.44, 9.28], [9.26, 5.26, 3.25], [9.89, 2.97, 11.33], [4.27, 4.53, 11.88], [9.41, 7.57, 13.03], [6.03, 12.7, 12.53], [8.25, 2.05, 12.84], [5.28, 1.01, 14.15], [11.67, 0.16, 2.69], [3.78, 7.59, 7.2], [14.28, 7.12, 14.39], [12.76, 4.59, 2.45], [2.12, 1.76, 11.72], [4.94, 11.02, 11.28], [10.46, 10.1, 10.37], [4.65, 8.86, 8.92], [7.54, 10.17, 14.03], [4.07, 9.4, 12.77], [0.85, 12.17, 12.07], [8.42, 4.6, 10.6], [11.78, 13.38, 0.84], [5.47, 6.45, 11.07], [11.46, 6.38, 5.2], [6.92, 9.67, 6.08], [1.35, 4.59, 9.27], [0.85, 11.38, 1.04], [2.34, 2.9, 0.56], [1.48, 6.46, 10.66], [4.72, 5.21, 0.93], [0.56, 6.85, 5.76], [1.66, 10.72, 10.44], [4.35, 6.7, 2.72], [1.74, 4.45, 3.42], [8.92, 0.67, 4.92], [10.65, 2.13, 5.53], [12.83, 4.36, 7.25], [12.71, 7.95, 8.31], [12.84, 5.83, 13.01], [2.0, 4.91, 5.68], [10.7, 5.83, 13.97], [5.8, 7.8, 12.93], [12.55, 0.26, 10.52], [4.72, 0.8, 5.01], [9.45, 13.37, 11.82], [0.46, 8.78, 12.98], [0.68, 14.43, 8.5], [3.82, 2.29, 8.14], [2.53, 1.09, 4.26], [2.43, 13.59, 7.17], [9.58, 12.02, 7.29], [5.1, 10.84, 7.39], [0.25, 1.59, 7.18], [11.22, 10.17, 14.58], [6.41, 4.14, 5.5], [3.7, 11.16, 3.54], [11.91, 3.2, 0.75], [3.43, 14.64, 11.03], [11.69, 8.12, 10.45], [9.37, 0.21, 13.66], [8.92, 11.45, 2.57], [8.08, 7.2, 3.79], [1.34, 10.25, 7.08]]}}, "density": {"method": "The volume that VASP's r²SCAN+rVV10 gave after the learned potential's quench.", "known_error": "It was about 4% under the measured density in 32 chalcogenide glasses and films.", "g_per_cm3": 4.23}, "thermal_conductivity": {"method": "Calculated by the harmonic theory of Allen and Feldman, in r²SCAN+rVV10 without spin, by our plane-wave PAW DFT code. That relaxed the cell's atoms again at its volume, to 0.003 eV/Å, and found its force constants by perturbation theory, at 300 eV and Γ. They were interpolated to 4×4×4 wavevectors, with the long-ranged forces of the Born charges. A mode's diffusivity sums its couplings to the others by the heat flux, and we gave that sum's delta function a Gaussian's standard deviation of 0.34 meV, which is four spacings of the lower half of the modes. The modes have Bose–Einstein statistics, and the structure is frozen at every temperature. Anharmonicity, the long free paths of sound waves, any electrons' heat and a film's interfaces are left out.", "known_error": "It usually reads low, and it failed its check on changes. For about 35 chalcogenide glasses and films at room temperature, it gave a median of about 0.75 of the measured value, and 0.6 to 1.15 for eight in ten. Most bulk selenides read about 0.7, as did Ge₂Sb₂Te₅, the best-measured film, while one laboratory's films and two Te-rich glasses mostly read high. It followed the changes among bulk Ge–Ga–Se glasses, but among like tellurides it did worse than assuming none. Other temperatures are unchecked, and many such glasses soften or crystallise below 600 K.", "at_300_k_w_per_m_k": 0.132, "along_x_y_and_z_at_300_k_w_per_m_k": [0.133, 0.143, 0.119], "by_temperature_w_per_m_k": {"100 K": 0.122, "150 K": 0.128, "200 K": 0.13, "250 K": 0.131, "300 K": 0.132, "400 K": 0.132, "500 K": 0.133, "600 K": 0.133}}, "dielectric_response": {"method": "Perturbation theory in r²SCAN+rVV10 by our DFT code, on one shifted k-point, with the ions' part from the harmonic modes at Γ. One soft mode can dominate that part in a cell.", "known_error": "These weren't checked against measurements, and defect levels in a quenched cell's gap can inflate them. In 99 chalcogenide cells the electronic constant was a median 6% above that of a method in VASP, and the static one 9%.", "electronic_dielectric_constant": 7.37, "static_dielectric_constant": 8.71, "mean_born_charges_e": {"As": 1.44, "Se": -0.23}}, "run_times": ["r²SCAN+rVV10 relaxation, perturbation theory with a field and Allen–Feldman sums in our DFT code (103 atoms): 3,744 s on 16 vCPUs (AMD EPYC)."]}